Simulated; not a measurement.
{"formula": "RbSc(SeO3)2", "space_group": "P6_3mc", "property": "relaxed structure and ground state", "method": {"name": "BLYP", "program": "dft", "in_general": "The crystal is relaxed with density functional theory in a plane-wave PAW code, using BLYP, a GGA functional, with spin. DFT starts from a learned potential's guess (PET-MAD or PET-OMat) where that lies near the starting structure, and from the starting structure too where the guess goes far. A few collinear magnetic orders are tried wherever a moment survives, and the relaxation keeps the starting symmetry unless such an order lowers it. All this is at 0 K, for perfectly ordered crystals, without zero-point energy, spin–orbit coupling, a Hubbard U or long-range dispersion forces."}, "values": {"volume_Å3_per_atom": 18.65, "density_g_per_cm3": 3.42, "formation_energy_eV_per_atom": -1.771, "band_gap_eV": 4.03, "least_direct_gap_eV": 4.03, "magnetic_order": "none"}, "structure": {"cell": {"a": 5.725, "c": 13.144}, "sites": [["Rb", "2b", "1/3", "2/3", 0], ["Sc", "2b", "1/3", "2/3", 0.3045], ["Se", "2a", 0, 0, 0.3393], ["Se", "2b", "1/3", "2/3", 0.6563], ["O", "6c", 0.1571, 0.8429, 0.3992], ["O", "6c", 0.4923, 0.5077, 0.7101]], "relaxed_in": "BLYP", "starting_structure": "a measured one from the Crystallography Open Database", "before_relaxation": {"space_group": "P6_3mc", "cell": {"a": 5.593, "c": 12.233}, "sites": [["Rb", "2b", "1/3", "2/3", 0], ["Sc", "2b", "1/3", "2/3", 0.31], ["Se", "2a", 0, 0, 0.346], ["Se", "2b", "1/3", "2/3", 0.6551], ["O", "6c", 0.1559, 0.8441, 0.4097], ["O", "6c", 0.4894, 0.5106, 0.7129]]}}, "measured": ["Measured at 298 K: a = 5.593 Å and c = 12.233 Å (Song and Ok, Inorganic Chemistry, 2015; COD 4342920). The relaxed volume is 12.6% larger. In the measured cell, the relaxed fractional coordinates put every atom within 0.08 Å of its measured place."], "notes_on_the_results": {"notes": ["Relaxed RbSc(SeO₃)₂: space group P6_3mc, 20 atoms in the primitive cell, 18.65 Å³ per atom, 3.42 g/cm³", "Neighbours: Rb has 9 O (6 at 3.16 and 3 at 3.26 Å). Sc has 6 O (3 at 2.13 and 3 at 2.15 Å) [ScO₆ octahedron]. Se1 has 3 O at 1.75 Å [SeO₃ trigonal pyramid]. Se2 has 3 O at 1.73 Å [SeO₃ trigonal pyramid]. O1 has 1 Se at 1.75 Å, 1 Sc at 2.15 Å (Se–O–Sc 118°) and 2 Rb at 3.16 Å. O2 has 1 Se at 1.73 Å, 1 Sc at 2.13 Å (Se–O–Sc 168°) and 1 Rb at 3.26 Å.", "Formation energy: −1.771 eV per atom, from bcc Rb (space group Im-3m), hcp Sc (space group P6_3/mmc), trigonal Se (space group P3_121) and O₂ molecules.", "Magnetism: no moments survive from a start with parallel spins.", "Band gap (BLYP): 4.03 eV, direct, at Γ."]}, "run_times": {"this_calculation": ["BLYP single point, 2 runs (20 atoms): 17 s (147 k-points) and 21 s (32 k-points, spin-polarised) on 4 vCPUs (Intel Xeon).", "BLYP relaxation, 2 runs (20 atoms, 32 k-points): 19 s (2 steps) and 25 s (7 steps) on 4 vCPUs (Intel Xeon).", "BLYP single point with band energies, 2 runs (20 atoms, 32 k-points): 7 s (bands at 3 k-points) and 29 s (bands at 39 k-points) on 4 vCPUs (Intel Xeon).", "Together these used 7.9 vCPU-minutes."]}}